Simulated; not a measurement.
{"title": "Selective deposition: a molecule's loss from a full layer of SiMe₃(NHSiMe₃) [hexamethyldisilazane] on amorphous Al₂O₃ with 7.2 OH per nm², by heat", "notation": "A star marks what is bound to the surface. Where an atom or a bond is called the face's, it may be the layer's.", "scope": "Only a few sorts of loss were searched, and “the by-product” is whatever leaves the layer. The molecule's going back as it came isn't among them. A step that takes a proton of the face's was tried only for a molecule with one nearby. No other isomer of what leaves was searched.", "series": [{"series": "Selective deposition: a molecule's loss from a layer of SiMe₃(NHSiMe₃) [hexamethyldisilazane] on each surface, by heat", "what_changes": "the surface"}, {"series": "Selective deposition: a molecule's loss from a layer of each inhibitor on amorphous Al₂O₃ with 7.2 OH per nm², by heat", "what_changes": "the inhibitor"}], "method": {"slab": "The slab was cut from a glass that the learned potential PET-MAD-S 1.6 quenched from the melt, and that r²SCAN+rVV10 relaxed to zero stress. Its lower part is held, and carries three split water molecules. That potential placed the water, and annealed the slab, and r²SCAN+rVV10 then chose among several forms. It carries a layer of SiC₃H₉ from SiMe₃(NHSiMe₃), held by Si–O bonds, in place of some of the face's H (SiMe₃(NHSiMe₃) + H* → SiC₃H₉* + SiC₃H₁₁N), with 3 in the cell, or 2.7 per nm². Learned potentials proposed that packing, and it's full by our own criterion. For each sort of loss up to three molecules were tried, from the half that the potential finds better held (or the nearest pairs, for a disulfide), and the easiest is given. A weaker one may go sooner, and the last ones later. For this record DFT relaxed all but the 52 held atoms of the slab's 147 (Al₃₆Si₃C₉H₃₈O₆₁), in a periodic cell of 10.36 by 10.70 Å at 90° (1.11 nm²) that is 30 Å high.", "dft": "Plane-wave PAW DFT, with a cutoff of 540 eV (around which the plane waves fade out), the Γ point alone, Gaussian smearing of 0.01 eV and a dipole correction. Each gas is one molecule in a box, at the same cutoff. Structures were converged on r²SCAN+rVV10's own forces, to 0.03 eV/Å unless a doubt says otherwise, by our optimiser, in which a learned potential only chooses the next point. Each energy is then a single point with a search for lower electronic states, magnetic ones included. The values in HSE06-D3(BJ), optB88-vdW, rev-vdW-DF2 and ωB97M-V are such single points on r²SCAN+rVV10's structures, and not those methods' own minima or saddles.", "search_for_reactions": "The sorts of reaction were chosen by rule, from the molecule's groups and the face's sites. Each was searched with the potential PET-MAD (PET-MAD-S 1.6, learned from r²SCAN without spin), with D3(BJ) added, from many conformers at a few sites of each kind, by climbing from half-made bonds and by driving them. DFT followed the likeliest paths of the likeliest sorts, going by their tops and by how firmly their products are held. A product is its own path's, and a lower one may lie at another site. A saddle has a negative curvature in DFT, and was followed down on both sides. No barrier was searched for between the layer and a path's own start. A lower path, or another reaction altogether, may exist.", "warnings": "The optimiser's points go through the program's interface for dynamics, which can warn of a trajectory's energy whenever the search jumps to an unrelated structure. A real change of electronic state at a given structure shows against its single point, and is then listed as a doubt.", "states": "All of these are r²SCAN+rVV10's, unless a key names another method. An atom's number is its place in the cell, and a bonded neighbour is any atom within about 1.3 times the sum of the covalent radii, which at a saddle can be a mere contact. Energies count from the surface before the step, with any arriving gas far away. An imaginary wavenumber is from DFT's curvature along a direction that the optimiser's model gave, so its size is a lower limit. A slab's gap and edges are those of the whole thin slab at its k-points, surface states and underside included, so they aren't the material's own. Where a molecule has no bound empty level, its LUMO is a state of its box. The dipole is the whole cell's, and is positive where its positive end is on top. Lists of vibrations hold the other atoms still, and so can give a smaller imaginary one. Positions are those of the molecule and the atoms that hold it, with the vacuum along +z."}, "known_errors": ["This method's transition states missed our check against measurements: r²SCAN+rVV10 put 18 of 19, mostly of small molecules on silicon and metals, lower against the gas than experiments do, and was off by 0.38 eV on average (76% of their mean size, or 3.7 decades in a rate at 250 °C), and rev-vdW-DF2 by 0.30 eV (59%). A second check judged r²SCAN+rVV10's mean errors by pass marks that we fixed beforehand. Its measurements are mostly of small molecules, and its desorptions mostly of weakly bound ones, near 200 K. The 55 free-energy barriers to desorption from metals were 22% off, mostly too high, which passes, but is no better than guessing one value for all (rev-vdW-DF2 was 30% off, mostly too low, and misses). Without Au and Ag r²SCAN+rVV10's error is 32%, which would miss. The 31 on bare oxides and graphite were 18% off, which passes (rev-vdW-DF2 was 29% off, and misses). The 20 prefactors of desorption were 1.5 decades off, mostly too high, which only just passes, but is no better than guessing one value for all. The 16 free-energy barriers to a first reaction on metals were 26% off, mostly too low, which misses (rev-vdW-DF2 was 26% off, mostly too low, and misses). The 14 free-energy barriers to a layer's decomposition on metals were 51% off, mostly too high, which misses, and is no better than guessing one value for all (rev-vdW-DF2 was 50% off, and misses). The worst was four times too high, in a perfect layer that left its fragments no free site, and 3 more layers gave no value. The 10 chances that a precursor reacts at a collision were 4.2 decades off, too high in 8, which misses, and is no better than guessing one value for all (rev-vdW-DF2 was 4.0 decades off, too high in 8, and misses). About half of those references are our estimates from the dose that saturates a face, whereas the calculation is for its best site. The 12 chances that H₂ or CH₄ reacts at a collision with a metal were 1.6 decades off, too high in 12, which passes (rev-vdW-DF2 was 1.0 decades off, too high in 10, and passes). The 43 full layers' densities were 27% off, which misses. On metals the outcome was right for 42 of 43 molecules that react on heating, and 18 of 27 that leave whole, which misses. Another 5 of its slowest cases hadn't ended. No rate was checked for a precursor of Mo, Ru or Hf, on a native oxide, or for any precursor on a layer.", "Outside the rates, energies are electronic ones, extrapolated to no smearing, with no zero-point, thermal or entropy terms and no spin–orbit coupling. They hold for this slab and coverage, and the slab's size wasn't varied for this case.", "The layer is one small, perfect patch, and its neighbours' rearranging adds noise to every energy. A molecule beside a gap, a step or an earlier loss may go much sooner. One that has made further bonds to the face or to its neighbours, which this layer leaves out, may go much later.", "These are calculated steps on ideal slabs, and no forecast of whether or where a film grows, even where the methods agree. A rule that we built on such steps called 22 of 50 published cases of selective deposition rightly (44%), where always saying “no selectivity” gets 25.", "The Al₂O₃ slab isn't in its lowest form. The values here count from the slab as it was prepared, unless they say otherwise."], "doubts": ["This is one patch of 1.1 nm² of one glass, whose sites differ from each other and from other patches'."], "reactions": [{"sort": "leaving with a proton of the face's", "equation": "C₃H₉OSi* + H* → C₃H₁₀OSi", "reacting_bonds": {"where_the_path's_search_began": "with the proton of an OH bonded to two Al, for the second molecule that was tried", "bonds_to_form": ["H108–O107"], "bonds_to_break": ["O85–H108"], "bonds_free_to_break_or_stay": ["O107–Al73"]}, "outcome": "One saddle was found on the path.", "values": [{"quantity": "energy of the highest saddle, from the surface before it", "eV": {"r²SCAN+rVV10": 0.47, "HSE06-D3(BJ)": 0.49, "optB88-vdW": 0.4, "rev-vdW-DF2": 0.38, "ωB97M-V": 0.55}, "agreement": "The slab's 5 methods with dispersion agree on the sign, and span 0.17 eV, or 36% of r²SCAN+rVV10's value."}, {"quantity": "reaction energy with all the products on the surface, from the surface before it", "eV": {"r²SCAN+rVV10": 0.3, "HSE06-D3(BJ)": 0.35, "optB88-vdW": 0.22, "rev-vdW-DF2": 0.22, "ωB97M-V": 0.3}, "agreement": "The slab's 5 methods with dispersion agree on the sign, and span 0.13 eV, or 43% of r²SCAN+rVV10's value."}, {"quantity": "reaction energy with the by-product in the gas, from the surface before it", "eV": {"r²SCAN+rVV10": 1.41, "HSE06-D3(BJ)": 1.53, "optB88-vdW": 1.41, "rev-vdW-DF2": 1.17, "ωB97M-V": 1.49}, "agreement": "The slab's 5 methods with dispersion agree on the sign, and span 0.36 eV, or 26% of r²SCAN+rVV10's value."}, {"quantity": "desorption energy of the by-product, which includes the surface's relaxation afterwards, with no barrier searched for", "eV": {"r²SCAN+rVV10": 1.11, "HSE06-D3(BJ)": 1.18, "optB88-vdW": 1.19, "rev-vdW-DF2": 0.95, "ωB97M-V": 1.19}, "agreement": "The slab's 5 methods with dispersion agree on the sign, and span 0.24 eV, or 22% of r²SCAN+rVV10's value."}], "states": [{"state": "the path's start", "is": "a minimum", "energy_eV": 0.0, "lengths_Å": {"H108–O107": 2.0, "O85–H108": 0.97, "O107–Al73": 1.77}}, {"state": "the saddle", "is": "a saddle", "energy_eV": 0.47, "lengths_Å": {"H108–O107": 1.15, "O85–H108": 1.28, "O107–Al73": 1.91}, "angles_deg": {"O85–H108–O107": 136, "Al73–O107–H108": 75}, "imaginary_wavenumber_per_cm": 826, "bonded_neighbours_Å": {"Al73": "O85 1.84, O57 1.85, O82 1.87, O76 1.89, O107 1.91, H108 1.96", "O85": "Al83 1.76, Al73 1.84", "O107": "H108 1.15, Si122 1.66, Al73 1.91", "H108": "O107 1.15, Al73 1.96"}, "bader_charges_e": {"Al73": 2.59, "O85": -1.61, "O107": -1.59, "H108": 0.64}, "gap_eV": {"r²SCAN+rVV10": 4.51, "HSE06-D3(BJ)": 5.45}, "dipole_e_Å": 0.05, "other_bonds_since_the_reactants": "O74–Al83 parted"}, {"state": "the path's end", "is": "a minimum", "energy_eV": 0.3, "lengths_Å": {"H108–O107": 0.97, "O85–H108": 2.05, "O107–Al73": 2.0}, "bonded_neighbours_Å": {"Al73": "O85 1.76, O57 1.86, O82 1.89, O76 1.91, O107 2.00", "O85": "Al83 1.74, Al73 1.76", "O107": "H108 0.97, Si122 1.70, Al73 2.00", "H108": "O107 0.97"}, "bader_charges_e": {"Al73": 2.59, "O85": -1.69, "O107": -1.51, "H108": 0.64}, "gap_eV": {"r²SCAN+rVV10": 4.5, "HSE06-D3(BJ)": 5.54}, "dipole_e_Å": 0.33, "other_bonds_since_the_reactants": "O74–Al83 parted"}, {"state": "the surface after the step", "is": "a minimum", "bonded_neighbours_Å": {"Al73": "O85 1.71, O57 1.79, O82 1.85, O76 1.86", "O85": "Al73 1.71, Al83 1.74"}, "bader_charges_e": {"Al73": 2.58, "O85": -1.69}, "gap_eV": {"r²SCAN+rVV10": 4.34, "HSE06-D3(BJ)": 5.26}, "band_edges_from_the_vacuum_eV": {"r²SCAN+rVV10": {"highest_filled": -6.41, "lowest_empty": -2.07}, "HSE06-D3(BJ)": {"highest_filled": -7.1, "lowest_empty": -1.84}}, "dipole_e_Å": -0.17, "other_bonds_since_the_reactants": "O74–Al83 parted"}, {"state": "the leaving gas", "is": "a molecule of SiC₃H₁₀O", "lengths_Å": {"H108–O107": 0.96}, "bonded_neighbours_Å": {"O107": "H108 0.96, Si122 1.66", "H108": "O107 0.96"}, "bader_charges_e": {"O107": -1.43, "H108": 0.58}, "homo_lumo_gap_eV": {"r²SCAN+rVV10": 6.58, "HSE06-D3(BJ)": 6.96}}], "vibrations_at_its_top": {"method": "r²SCAN+rVV10, harmonic, with imaginary wavenumbers written as negative", "moving_atoms": "C3H10AlO2Si", "zero_point_energy_less_the_reactants_eV": -0.12, "wavenumbers_per_cm": [3109, 3105, 3097, 3095, 3088, 3080, 3017, 3010, 3004, 1900, 1460, 1454, 1450, 1442, 1440, 1435, 1274, 1268, 1265, 1056, 999, 877, 858, 850, 761, 759, 738, 693, 685, 665, 649, 590, 518, 409, 386, 368, 301, 283, 247, 238, 223, 208, 195, 179, 164, 135, 115, 74, 63, 36, -799]}, "positions_Å": {"the saddle": "O57 2.73 8.52 13.03; Al73 2.81 8.32 14.87; O76 3.48 6.56 14.87; O82 1.00 8.05 15.22; Al83 5.04 10.81 14.26; O85 3.74 9.90 15.02; O107 3.16 8.55 16.73; H108 3.63 9.47 16.22; Si122 3.20 7.84 18.23; C123 1.45 7.28 18.57; H124 1.37 6.78 19.54; H125 0.78 8.15 18.60; H126 1.07 6.59 17.81; C127 4.42 6.44 18.18; H128 5.41 6.83 17.92; H129 4.15 5.68 17.45; H130 4.51 5.94 19.15; C131 3.73 9.08 19.51; H132 3.03 9.92 19.59; H133 4.72 9.49 19.29; H134 3.79 8.60 20.49", "the surface after the step": "O57 2.76 8.54 12.91; Al73 2.84 8.35 14.69; O76 3.51 6.63 14.89; O82 1.12 8.11 15.30; Al83 4.95 10.75 14.38; O85 3.72 9.75 15.12"}}], "rates": {"about": "Rates are by transition-state theory, from each named method's energies on r²SCAN+rVV10's structures, with a value for each temperature. The spread is the range of the methods' logarithms. rev-vdW-DF2 and optB88-vdW are close kin, so their agreement shows little. Gases are ideal, with their translation, rigid rotation, symmetry number and spin. Calculated vibrations are r²SCAN+rVV10's harmonic ones, of the whole molecule and of the surface's light atoms that it engages. A small imaginary one counts as real, and any under 50 cm⁻¹ is raised to that. Every site is taken to cover 0.2 nm², to match the calculated one, to ignore its neighbours and to trap each molecule that strikes it while it's empty. Desorption follows from that by detailed balance. “At once” marks a constant over kT/h, about 10¹³ s⁻¹, where this theory fails and no spread is given. A reaction's rate is how fast an unreacted site is converted for good, if that were its only reaction. A layer's group that leaves as a molecule counts as lost only once it's in the gas. Tunnelling, other conformers and a weakly bound molecule's free gliding are left out, so the spread isn't the whole error. These are single steps on an ideal face, and not rates of growth.", "celsius": [150, 250, 350, 450], "reactions": [{"equation": "C₃H₉OSi* + H* → C₃H₁₀OSi", "vibrations": "calculated", "over_its_transition_state": {"log10_prefactor_per_second_at_250_C": 13.0, "arrhenius_activation_energy_eV_at_250_C": {"r²SCAN+rVV10": 0.36, "rev-vdW-DF2": 0.28, "optB88-vdW": 0.3, "HSE06-D3(BJ)": 0.39, "ωB97M-V": 0.45}, "log10_rate_constant_per_second": {"r²SCAN+rVV10": [8.7, 9.5, 10.1, 10.5], "rev-vdW-DF2": [9.7, 10.4, 10.8, 11.1], "optB88-vdW": [9.5, 10.2, 10.6, 11.0], "HSE06-D3(BJ)": [8.4, 9.2, 9.9, 10.3], "ωB97M-V": [7.7, 8.7, 9.4, 9.9], "spread": [2.0, 1.7, 1.4, 1.2]}}, "log10_reverse_rate_constant_per_second": {"r²SCAN+rVV10": [12.2, 12.4, 12.5, 12.5], "rev-vdW-DF2": [12.3, 12.4, 12.5, 12.6], "optB88-vdW": [12.1, 12.2, 12.3, 12.4], "HSE06-D3(BJ)": [12.4, 12.5, 12.6, 12.6], "ωB97M-V": [11.1, 11.5, 11.7, 11.9], "spread": [1.3, 1.0, 0.9, 0.7]}, "desorption_of_its_by_product": {"log10_prefactor_per_second_at_250_C": 18.7, "arrhenius_activation_energy_eV_at_250_C": {"r²SCAN+rVV10": 0.99, "rev-vdW-DF2": 0.83, "optB88-vdW": 1.07, "HSE06-D3(BJ)": 1.07, "ωB97M-V": 1.08}, "log10_rate_constant_per_second": {"r²SCAN+rVV10": [6.8, 9.1, 10.6, 11.7], "rev-vdW-DF2": [8.8, 10.7, 12.0, 12.9], "optB88-vdW": [5.9, 8.4, 10.0, 11.2], "HSE06-D3(BJ)": [5.9, 8.4, 10.0, 11.2], "ωB97M-V": [5.9, 8.3, 10.0, 11.1], "spread": [2.9, 2.4, 2.0, 1.8]}}, "log10_rate_per_site_per_second": {"r²SCAN+rVV10": [3.3, 6.2, 8.2, 9.6], "rev-vdW-DF2": [6.2, 8.6, 10.1, 10.9], "optB88-vdW": [3.3, 6.3, 8.3, 9.7], "HSE06-D3(BJ)": [1.9, 5.1, 7.3, 8.8], "ωB97M-V": [2.4, 5.5, 7.6, 9.1], "spread": [4.3, 3.5, 2.8, 2.1]}}]}, "run_times": ["r²SCAN+rVV10 relaxation, with the learned potential PET-MAD choosing the steps, 2 runs (132 to 147 atoms): 47 to 73 s each on 16 vCPUs (AMD EPYC).", "r²SCAN+rVV10 single point, with a search for lower electronic states, 6 runs (132 to 147 atoms): 61 to 213 s each on 16 vCPUs (AMD EPYC, Intel Xeon).", "search for the step's paths with the learned potential PET-MAD and D3(BJ) (147 atoms): 3,677 s on 32 vCPUs (AMD EPYC).", "r²SCAN+rVV10 search for saddles and their ends in the DFT code, with the learned potential PET-MAD choosing the steps (147 atoms): 660 s on 16 vCPUs (AMD EPYC).", "r²SCAN+rVV10 relaxation of a molecule in the DFT code, with the learned potential PET-MAD choosing the steps (15 atoms): 36 s on 8 vCPUs (AMD EPYC).", "r²SCAN+rVV10 single point of a molecule in the DFT code, with a search for lower electronic states (15 atoms): 64 s on 8 vCPUs (Intel Xeon).", "rev-vdW-DF2 single point of a molecule in the DFT code, with a search for lower electronic states (15 atoms): 22 s on 8 vCPUs (AMD EPYC).", "optB88-vdW single point of a molecule in the DFT code, with a search for lower electronic states (15 atoms): 47 s on 8 vCPUs (Intel Xeon).", "HSE06-D3(BJ) single point of a molecule in the DFT code, with a search for lower electronic states (15 atoms): 62 s on 8 vCPUs (Intel Xeon).", "ωB97M-V single point of a molecule in the DFT code, with a search for lower electronic states (15 atoms): 81 s on 8 vCPUs (AMD EPYC).", "rev-vdW-DF2 single point, with a search for lower electronic states (147 atoms): 51 s on 16 vCPUs (AMD EPYC).", "optB88-vdW single point, with a search for lower electronic states (147 atoms): 46 s on 16 vCPUs (AMD EPYC).", "HSE06-D3(BJ) single point, with a search for lower electronic states (147 atoms): 15 s on one H200.", "ωB97M-V single point, with a search for lower electronic states (147 atoms): 30 s on one H200.", "rev-vdW-DF2 single points on 3 structures in the DFT code, with a search for lower electronic states (147 atoms): 132 s on 16 vCPUs (AMD EPYC).", "optB88-vdW single points on 3 structures in the DFT code, with a search for lower electronic states (147 atoms): 191 s on 16 vCPUs (AMD EPYC).", "HSE06-D3(BJ) single points on 3 structures in the DFT code, with a search for lower electronic states (147 atoms): 49 s on one H200.", "ωB97M-V single points on 3 structures in the DFT code, with a search for lower electronic states (147 atoms): 67 s on one H200.", "r²SCAN+rVV10 force constants by finite differences in the DFT code, 9 runs (132 to 147 atoms): 88 to 641 s each on 16 vCPUs (AMD EPYC, Intel Xeon).", "r²SCAN+rVV10 force constants by finite differences in the DFT code (15 atoms): 1,025 s on 8 vCPUs (Intel Xeon)."]}